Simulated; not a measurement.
{"formula": "Tl2LaP2S7", "space_group": "C2/m", "property": "infrared spectrum", "method": {"name": "r²SCAN+rVV10, from the harmonic vibrations at Γ and the Born charges, with the response to a field in r²SCAN", "program": "dft", "known_error": "In our tests of r²SCAN on 200 measured infrared and Raman lines of 41 crystals, half of the frequencies were within 1.6% and nine in ten within 7%, soft ones worst, but no intensity was compared with a measurement."}, "notes": ["By symmetry, the optical modes are 22Ag + 14Bg, seen in Raman spectra alone; and 13Au + 20Bu, seen in infrared spectra alone.", "Only a few kinds of bond are examined in naming a mode's motion, so it may also stretch others.", "The lines are at their harmonic, transverse frequencies, and a negative one is imaginary. Stability away from Γ wasn't calculated. Intensities are areas, averaged over directions and for a mole of the formula as it's written. A relative one has the largest as 100, and is null where symmetry forbids the line. Brackets give the direction of the field that is absorbed. Only the main shares of the kinetic energy are given.", "The values leave out spin–orbit coupling.", "The remaining notes are on the crystal's structure and ground state.", "The gap in r²SCAN+rVV10 is typically 20 to 30% too narrow, by our tests."], "caution": "Some of these results are doubtful; see the notes after them.", "values": {"infrared_active_lines": 33, "strongest_line_cm-1": null, "as_calculated_for_the_unstable_structure": {"strongest_line_cm-1": 556, "its_intensity_km_per_mol": 594, "total_intensity_km_per_mol": 3760, "highest_polar_longitudinal_frequency_cm-1": 633, "lines": [{"frequency_cm-1": -49, "symmetry": "Au (∥ b)", "relative_intensity": 21, "raman_active": false, "kinetic_energy": "S 69%, La 28%"}, {"frequency_cm-1": -15, "symmetry": "Bg", "relative_intensity": null, "raman_active": true, "kinetic_energy": "La 65%, S 23%"}, {"frequency_cm-1": 23, "symmetry": "Bg", "relative_intensity": null, "raman_active": true, "kinetic_energy": "Tl 93%"}, {"frequency_cm-1": 24, "symmetry": "Au (∥ b)", "relative_intensity": 5, "raman_active": false, "kinetic_energy": "Tl 80%"}, {"frequency_cm-1": 25, "symmetry": "Bu (⊥ b)", "relative_intensity": 2, "raman_active": false, "kinetic_energy": "Tl 88%"}, {"frequency_cm-1": 28, "symmetry": "Bg", "relative_intensity": null, "raman_active": true, "kinetic_energy": "Tl 71%, S 17%"}, {"frequency_cm-1": 28, "symmetry": "Ag", "relative_intensity": null, "raman_active": true, "kinetic_energy": "Tl 95%"}, {"frequency_cm-1": 30, "symmetry": "Ag", "relative_intensity": null, "raman_active": true, "kinetic_energy": "Tl 89%"}, {"frequency_cm-1": 38, "symmetry": "Ag", "relative_intensity": null, "raman_active": true, "kinetic_energy": "Tl 99%"}, {"frequency_cm-1": 39, "symmetry": "Bu (⊥ b)", "relative_intensity": 1, "raman_active": false, "kinetic_energy": "Tl 86%"}, {"frequency_cm-1": 41, "symmetry": "Au (∥ b)", "relative_intensity": 9, "raman_active": false, "kinetic_energy": "Tl 66%, S 15%"}, {"frequency_cm-1": 44, "symmetry": "Ag", "relative_intensity": null, "raman_active": true, "kinetic_energy": "Tl 92%"}, {"frequency_cm-1": 48, "symmetry": "Bu (⊥ b)", "relative_intensity": 5, "raman_active": false, "kinetic_energy": "Tl 65%, S 17%"}, {"frequency_cm-1": 53, "symmetry": "Bu (⊥ b)", "relative_intensity": 13, "raman_active": false, "kinetic_energy": "Tl 58%, S 23%"}, {"frequency_cm-1": 57, "symmetry": "Bg", "relative_intensity": null, "raman_active": true, "kinetic_energy": "S 73%, Tl 22%", "motion": "turns P₂S₆ groups"}, {"frequency_cm-1": 75, "symmetry": "Ag", "relative_intensity": null, "raman_active": true, "kinetic_energy": "La 46%, S 34%"}, {"frequency_cm-1": 80, "symmetry": "Ag", "relative_intensity": null, "raman_active": true, "kinetic_energy": "S 62%, La 25%", "motion": "turns P₂S₆ groups"}, {"frequency_cm-1": 82, "symmetry": "Bu (⊥ b)", "relative_intensity": 6, "raman_active": false, "kinetic_energy": "S 62%, P 24%", "motion": "shifts P₂S₆ groups"}, {"frequency_cm-1": 85, "symmetry": "Au (∥ b)", "relative_intensity": 6, "raman_active": false, "kinetic_energy": "S 73%, P 20%", "motion": "shifts P₂S₆ groups"}, {"frequency_cm-1": 85, "symmetry": "Bg", "relative_intensity": null, "raman_active": true, "kinetic_energy": "S 92%"}, {"frequency_cm-1": 94, "symmetry": "Au (∥ b)", "relative_intensity": 0, "raman_active": false, "kinetic_energy": "S 90%", "motion": "turns PS₄ groups"}, {"frequency_cm-1": 100, "symmetry": "Bg", "relative_intensity": null, "raman_active": true, "kinetic_energy": "S 87%"}, {"frequency_cm-1": 106, "symmetry": "Ag", "relative_intensity": null, "raman_active": true, "kinetic_energy": "S 50%, La 37%"}, {"frequency_cm-1": 113, "symmetry": "Au (∥ b)", "relative_intensity": 0, "raman_active": false, "kinetic_energy": "S 96%", "motion": "bends P₂S₆ groups"}, {"frequency_cm-1": 122, "symmetry": "Bu (⊥ b)", "relative_intensity": 32, "raman_active": false, "kinetic_energy": "S 59%, La 26%"}, {"frequency_cm-1": 123, "symmetry": "Ag", "relative_intensity": null, "raman_active": true, "kinetic_energy": "S 72%, P 16%", "motion": "shifts PS₄ groups"}, {"frequency_cm-1": 129, "symmetry": "Au (∥ b)", "relative_intensity": 16, "raman_active": false, "kinetic_energy": "S 84%"}, {"frequency_cm-1": 135, "symmetry": "Bg", "relative_intensity": null, "raman_active": true, "kinetic_energy": "S 100%", "motion": "turns P₂S₆ groups"}, {"frequency_cm-1": 138, "symmetry": "Bu (⊥ b)", "relative_intensity": 24, "raman_active": false, "kinetic_energy": "S 64%, La 19%, P 16%", "motion": "stretches La–S"}, {"frequency_cm-1": 139, "symmetry": "Bg", "relative_intensity": null, "raman_active": true, "kinetic_energy": "S 83%, La 17%"}, {"frequency_cm-1": 141, "symmetry": "Ag", "relative_intensity": null, "raman_active": true, "kinetic_energy": "S 52%, La 31%, P 16%", "motion": "shifts PS₄ groups"}, {"frequency_cm-1": 143, "symmetry": "Bu (⊥ b)", "relative_intensity": 13, "raman_active": false, "kinetic_energy": "S 71%, La 22%", "motion": "stretches La–S"}, {"frequency_cm-1": 154, "symmetry": "Au (∥ b)", "relative_intensity": 1, "raman_active": false, "kinetic_energy": "S 87%", "motion": "bends P₂S₆ groups"}, {"frequency_cm-1": 163, "symmetry": "Bu (⊥ b)", "relative_intensity": 7, "raman_active": false, "kinetic_energy": "S 55%, La 32%", "motion": "stretches La–S"}, {"frequency_cm-1": 166, "symmetry": "Bu (⊥ b)", "relative_intensity": 2, "raman_active": false, "kinetic_energy": "S 82%", "motion": "bends P₂S₆ groups"}, {"frequency_cm-1": 166, "symmetry": "Ag", "relative_intensity": null, "raman_active": true, "kinetic_energy": "S 81%, La 15%", "motion": "stretches La–S"}, {"frequency_cm-1": 183, "symmetry": "Bg", "relative_intensity": null, "raman_active": true, "kinetic_energy": "S 85%", "motion": "bends P₂S₆ groups"}, {"frequency_cm-1": 188, "symmetry": "Ag", "relative_intensity": null, "raman_active": true, "kinetic_energy": "S 89%", "motion": "bends P₂S₆ groups"}, {"frequency_cm-1": 195, "symmetry": "Au (∥ b)", "relative_intensity": 6, "raman_active": false, "kinetic_energy": "S 97%", "motion": "bends PS₄ groups"}, {"frequency_cm-1": 197, "symmetry": "Bg", "relative_intensity": null, "raman_active": true, "kinetic_energy": "S 98%", "motion": "bends PS₄ groups"}, {"frequency_cm-1": 215, "symmetry": "Ag", "relative_intensity": null, "raman_active": true, "kinetic_energy": "S 85%", "motion": "bends P₂S₆ groups"}, {"frequency_cm-1": 220, "symmetry": "Au (∥ b)", "relative_intensity": 5, "raman_active": false, "kinetic_energy": "S 93%", "motion": "bends P₂S₆ groups"}, {"frequency_cm-1": 233, "symmetry": "Ag", "relative_intensity": null, "raman_active": true, "kinetic_energy": "S 89%", "motion": "bends PS₄ groups"}, {"frequency_cm-1": 237, "symmetry": "Bu (⊥ b)", "relative_intensity": 12, "raman_active": false, "kinetic_energy": "S 95%", "motion": "bends PS₄ groups"}, {"frequency_cm-1": 242, "symmetry": "Bg", "relative_intensity": null, "raman_active": true, "kinetic_energy": "S 82%, P 17%", "motion": "bends P₂S₆ groups"}, {"frequency_cm-1": 247, "symmetry": "Bg", "relative_intensity": null, "raman_active": true, "kinetic_energy": "S 80%, P 19%", "motion": "bends PS₄ groups"}, {"frequency_cm-1": 248, "symmetry": "Au (∥ b)", "relative_intensity": 12, "raman_active": false, "kinetic_energy": "S 78%, P 22%", "motion": "bends PS₄ groups"}, {"frequency_cm-1": 264, "symmetry": "Bu (⊥ b)", "relative_intensity": 24, "raman_active": false, "kinetic_energy": "S 86%", "motion": "bends PS₄ groups"}, {"frequency_cm-1": 266, "symmetry": "Ag", "relative_intensity": null, "raman_active": true, "kinetic_energy": "S 86%", "motion": "bends PS₄ groups"}, {"frequency_cm-1": 271, "symmetry": "Bu (⊥ b)", "relative_intensity": 6, "raman_active": false, "kinetic_energy": "S 87%", "motion": "bends P₂S₆ groups"}, {"frequency_cm-1": 276, "symmetry": "Bu (⊥ b)", "relative_intensity": 5, "raman_active": false, "kinetic_energy": "S 57%, P 43%", "motion": "bends P₂S₆ groups"}, {"frequency_cm-1": 281, "symmetry": "Ag", "relative_intensity": null, "raman_active": true, "kinetic_energy": "S 83%, P 16%", "motion": "bends P₂S₆ groups"}, {"frequency_cm-1": 297, "symmetry": "Bu (⊥ b)", "relative_intensity": 19, "raman_active": false, "kinetic_energy": "S 86%", "motion": "bends PS₄ groups"}, {"frequency_cm-1": 298, "symmetry": "Ag", "relative_intensity": null, "raman_active": true, "kinetic_energy": "S 90%", "motion": "bends PS₄ groups"}, {"frequency_cm-1": 393, "symmetry": "Ag", "relative_intensity": null, "raman_active": true, "kinetic_energy": "S 81%, P 19%", "motion": "stretches P–P"}, {"frequency_cm-1": 425, "symmetry": "Ag", "relative_intensity": null, "raman_active": true, "kinetic_energy": "S 98%", "motion": "stretches P–S symmetrically"}, {"frequency_cm-1": 426, "symmetry": "Bu (⊥ b)", "relative_intensity": 4, "raman_active": false, "kinetic_energy": "S 99%", "motion": "stretches P–S symmetrically"}, {"frequency_cm-1": 456, "symmetry": "Bu (⊥ b)", "relative_intensity": 8, "raman_active": false, "kinetic_energy": "S 78%, P 22%", "motion": "stretches P–S symmetrically"}, {"frequency_cm-1": 546, "symmetry": "Ag", "relative_intensity": null, "raman_active": true, "kinetic_energy": "P 61%, S 38%", "motion": "stretches P–S antisymmetrically"}, {"frequency_cm-1": 548, "symmetry": "Bu (⊥ b)", "relative_intensity": 55, "raman_active": false, "kinetic_energy": "P 61%, S 38%", "motion": "stretches P–S antisymmetrically"}, {"frequency_cm-1": 552, "symmetry": "Bg", "relative_intensity": null, "raman_active": true, "kinetic_energy": "P 61%, S 39%", "motion": "stretches P–S antisymmetrically"}, {"frequency_cm-1": 556, "symmetry": "Au (∥ b)", "relative_intensity": 100, "raman_active": false, "kinetic_energy": "P 61%, S 38%", "motion": "stretches P–S antisymmetrically"}, {"frequency_cm-1": 567, "symmetry": "Ag", "relative_intensity": null, "raman_active": true, "kinetic_energy": "P 63%, S 37%", "motion": "stretches P–S antisymmetrically"}, {"frequency_cm-1": 569, "symmetry": "Bg", "relative_intensity": null, "raman_active": true, "kinetic_energy": "P 63%, S 37%", "motion": "stretches P–S antisymmetrically"}, {"frequency_cm-1": 571, "symmetry": "Bu (⊥ b)", "relative_intensity": 88, "raman_active": false, "kinetic_energy": "P 62%, S 38%", "motion": "stretches P–S antisymmetrically"}, {"frequency_cm-1": 577, "symmetry": "Ag", "relative_intensity": null, "raman_active": true, "kinetic_energy": "P 79%, S 21%", "motion": "stretches P–S symmetrically"}, {"frequency_cm-1": 578, "symmetry": "Au (∥ b)", "relative_intensity": 54, "raman_active": false, "kinetic_energy": "P 60%, S 40%", "motion": "stretches P–S antisymmetrically"}, {"frequency_cm-1": 608, "symmetry": "Ag", "relative_intensity": null, "raman_active": true, "kinetic_energy": "P 63%, S 37%", "motion": "stretches P–S antisymmetrically"}, {"frequency_cm-1": 621, "symmetry": "Bu (⊥ b)", "relative_intensity": 72, "raman_active": false, "kinetic_energy": "P 61%, S 38%", "motion": "stretches P–S antisymmetrically"}]}}, "structure": {"cell": {"a": 20.618, "b": 6.639, "c": 9.272, "beta": 108.07}, "sites": [["Tl", "4i", 0.0096, 0, 0.252], ["Tl", "4i", 0.3154, 0, 0.6761], ["La", "4i", 0.3466, 0, 0.1628], ["P", "4i", 0.1645, 0, 0.0698], ["P", "4i", 0.4536, 0, 0.5349], ["S", "4i", 0.2133, 0, 0.906], ["S", "4i", 0.2324, 0, 0.2825], ["S", "4i", 0.4897, 0, 0.7618], ["S", "8j", 0.0994, 0.2504, 0.5592], ["S", "8j", 0.1028, 0.2451, 0.0417]], "relaxed_in": "r²SCAN+rVV10", "starting_structure": "a calculated one from the Materials Project"}, "ground_state": {"method": "r²SCAN+rVV10", "program": "dft", "energy_above_hull_meV_per_atom": 0, "magnetic_order": "none"}, "notes_on_the_results": {"notes": ["The second strongest line, at 571 cm⁻¹, is 88% as strong as the strongest, so a small error could make them change places. No line or strength counts as a value, since the structure is unstable.", "The Born charges, as means over directions and each element's atoms, are 2.04 for Tl, 3.82 for La, 2.31 for P and −1.79 for S. A line's dipole needn't follow from the mean Born charges, since their principal values run from 1.47 to 2.71 for Tl, from 1.05 to 3.31 for P and from −2.70 to −1.14 for S.", "An imaginary frequency means that in r²SCAN+rVV10 the crystal would distort along that vibration. Moving the atoms along the vibration at 49i cm⁻¹ would lower the space group to C2."]}, "run_times": {"this_property": ["r²SCAN+rVV10 finite-difference Γ-point phonons with their ground state (24 atoms, 36 k-points): 16 min on 16 vCPUs (Intel Xeon).", "r²SCAN DFPT permittivity and Born charges with their ground state (24 atoms, 36 k-points, further k-points of its own for the field's response): 68 s on 16 vCPUs (Intel Xeon).", "Together these used 4.7 vCPU-hours."]}}